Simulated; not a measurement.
{"formula": "ZnMnCr2F8", "space_group": "C2/m", "property": "band gap and magnetic moments under pressure", "method": {"name": "r²SCAN+U (U = 1.7 eV on Mn and 1 eV on Cr), from cells of slightly less and more volume with the shape and atoms relaxed, at 0 K", "program": "dft", "known_error": "In our tests of r²SCAN on nine mostly stiff crystals without moments, the gap's dE/d ln V was on average 1.0 eV from the measured one and its dE/dP 7 meV per GPa, though a soft crystal's error per GPa can be many times that, and those tests say nothing of a magnet's slopes."}, "notes": ["The remaining notes are on the crystal's structure and ground state.", "In our tests on five chlorides and bromides, the gap in r²SCAN with a U was up to 1.5 eV too narrow. We have tested no fluoride, whose gap may be several eV too narrow.", "r²SCAN+U can choose the wrong magnetic order, or give one to a crystal that really has none."], "caution": "Some of these results are doubtful; see the notes after them.", "structure": {"cell": {"a": 6.852, "b": 6.616, "c": 6.707, "beta": 94.84}, "sites": [["Zn", "2a", 0, 0, 0], ["Mn", "2c", 0, 0, 0.5], ["Cr", "4i", 0.4958, 0, 0.2455], ["F", "4i", 0.2893, 0, 0.0203], ["F", "4i", 0.3018, 0, 0.5256], ["F", "8j", 0.0004, 0.1976, 0.2418]], "relaxed_in": "r²SCAN+U (U = 1.7 eV on Mn and 1 eV on Cr)", "starting_structure": "a calculated one from the Alexandria database"}, "values": {"gap_slope_with_pressure_meV_per_GPa": null, "gap_slope_with_log_volume_eV": null, "least_direct_gap_slope_with_log_volume_eV": 1.22, "log_moment_slope_with_log_volume": 0.07, "hydrostatic_bulk_modulus_GPa": 91.7}, "ground_state": {"method": "r²SCAN+U", "program": "dft", "energy_above_hull_meV_per_atom": 45, "band_gap_eV": 1.89, "magnetic_order": "ferrimagnetic", "kind_of_order_is_decided_in_this_method": false}, "notes_on_the_results": {"notes": ["With 2% less and more volume (steps of 0.02 in ln V), and the shape and atoms relaxed, in the same magnetic order, the pressure changes by +1.93 and −1.73 GPa, which is a bulk modulus of 91.7 GPa. Each 1% of volume changes a by 0.47%, b by 0.33% and c by 0.22%, and the angles too.", "The r²SCAN+U gap changes by −34 meV when squeezed and by +21 meV when stretched. Those make no single slope, as the top of the valence bands moves to another k-point when stretched. The squeezed side alone gives a dE/d ln V of 1.70 eV and the stretched side 1.04, and neither counts as a result.", "The least direct gap changes by −24 meV when squeezed and by +25 meV when stretched, so its dE/d ln V is 1.22 eV and its dE/dP is −13.3 meV per GPa.", "The integral of the spin density's size, which is 1.07 μB per atom, changes by −0.13% when squeezed and by +0.13% when stretched, so d ln m/d ln V is 0.07. The net moment doesn't change.", "The remaining notes are on the crystal's structure and ground state.", "The magnetic order is undecided, since the lowest states are too close to rank with confidence.", "The gap depends on the order: in r²SCAN+U and on the same k-points, another state, with opposed spins and no net moment, has a gap that is 0.06 eV wider."]}, "run_times": {"this_property": ["r²SCAN+U relaxation in a fixed cell, 7 runs (12 atoms, 256 k-points, spin-polarised): from 12 s (1 step) to 37 s (4 steps) on 16 vCPUs (AMD EPYC), summing to 2.9 min.", "r²SCAN+U single point with band energies, 3 runs (12 atoms, 256 k-points, bands at 80 k-points, spin-polarised): 15 to 19 s each on 16 vCPUs (AMD EPYC), summing to 49 s.", "Together these used 59 vCPU-minutes."]}}